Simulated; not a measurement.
{"formula": "La2Rh2Pd4B", "space_group": "P4/mmm", "property": "plasma frequency and Fermi velocity", "method": {"name": "r²SCAN", "program": "The DFT code and BoltzTraP2 26.3.1", "known_error": "In our tests on 28 metals, its plasma frequencies missed the measured ones by 13% in the median and were mostly too high, most of all in the magnets Fe and FeSn, at 1.7 and 2.6 times the measured."}, "notes": ["BoltzTraP2 interpolated the bands from 140 irreducible k-points. The sums over the Fermi surface are at 300 K, without spin–orbit coupling. The plasma frequency is Drude's, unscreened. All electrons are taken to have one mean free path λ, which isn't calculated. Correlations that make electrons heavier are left out."], "values": {"plasma_frequency_eV": 3.3, "rms_fermi_velocity_1e5_m_per_s": 5.93, "resistivity_times_mean_free_path_1e-16_ohm_m2": 28.9, "lowest_plasma_frequency_eV": 2.45, "highest_plasma_frequency_eV": 3.65, "resistivity_times_mean_free_path_along_best_axis_1e-16_ohm_m2": 23.5, "resistivity_times_mean_free_path_along_worst_axis_1e-16_ohm_m2": 53.2}, "structure": {"cell": {"a": 4.276, "c": 8.335}, "sites": [["La", "2g", 0, 0, 0.2497], ["Rh", "2e", 0, 0.5, 0.5], ["Pd", "2f", 0, 0.5, 0], ["Pd", "2h", 0.5, 0.5, 0.2397], ["B", "1d", 0.5, 0.5, 0.5]], "relaxed_in": "r²SCAN", "starting_structure": "a calculated one, made by putting other elements into a structure from the Materials Project or the Crystallography Open Database and relaxing it with the learned potential PET-OMat"}, "ground_state": {"method": "r²SCAN", "program": "dft", "energy_above_hull_meV_per_atom": 0, "magnetic_order": "none"}, "notes_on_the_results": {"notes": ["The plasma frequency is 3.65 eV in the ab plane and 2.45 along c, with a root mean square of 3.30. On their own k-mesh, these sums have 0.20 states per eV and atom at the Fermi level.", "The resistivity times λ is 23.5 × 10⁻¹⁶ Ω m² in the ab plane and 53.2 along c, with a harmonic mean of 28.9."]}, "run_times": {"this_property": ["r²SCAN single point with band energies (9 atoms, 294 k-points, bands at 60 k-points): 17 s on 4 vCPUs (AMD EPYC).", "r²SCAN single point with band energies, 2 runs (9 atoms, 294 k-points): 10 s (bands at 140 k-points) and 18 s (bands at 320 k-points) on 16 vCPUs (AMD EPYC).", "BoltzTraP2, band interpolation and Boltzmann transport, 2 runs (9 atoms, 5 bands): 4 s (140 irreducible k-points) and 6 s (60 irreducible k-points) on 4 vCPUs (AMD EPYC).", "Together these used 9.3 vCPU-minutes."]}}